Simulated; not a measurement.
{"film": "TiSi2", "face": "C54-TiSi₂(111)", "precursor": "TiI4", "co_reactants": ["SiH2I2"], "about": "A calculated cycle of thermal atomic layer deposition (ALD), in growth on one face of the film itself, so it says nothing of nucleation on another material. Its values are calculated, and use a measurement only where they say so. The precursor and the process may never have been tried, and volatility wasn't calculated. * marks an adsorbed species, (g) a gas and (s) a solid. Formulas show which atoms are joined, and no multiple bonds.", "caveat": "In rev-vdW-DF2's tests of this slab with Cl, CO and an adatom, a finer k-mesh than the energies' moved an energy of adsorption by up to 0.01 eV (1.1%), a wider cell (where the site was the same) by 0.006 eV (0.5%), and more held layers by 0.04 eV (3.5%), where the percentages are of those energies' mean size. The film is taken to be this form of the crystal, though it may grow in another, or be amorphous.", "series": ["Thermal ALD on C54-TiSi₂(111) with SiH2I2, in which the metal's precursor changes", "Thermal ALD on C54-TiSi₂(111) from TiI4, in which the co-reactant changes", "Thermal ALD from TiI4 and SiH2I2, in which the film or its face changes"], "conditions": "TiI4 at 10 Pa for 2 s, then SiH2I2 at 100 Pa for 10 s, each followed by 5 s in vacuum.", "method": {"slab": "The slab was cut from the crystal at rev-vdW-DF2's lattice (a = 4.805, b = 8.267, c = 8.541 Å), and is 6.9 Å thick, with its lowest 42% of atoms held and Si outermost. In rev-vdW-DF2 it had the lowest surface energy of 26 endings of 9 low-index faces that aren't polar, each in its smallest cell, at chemical potentials midway between those of the film's equilibria with its two neighbouring solids.", "dft": "Plane-wave PAW DFT in our DFT code. Each adsorbed fragment and each step was calculated alone on a slab about 11 to 14 Å wide. Learned potentials proposed poses and paths, and rev-vdW-DF2 gave the structures and the adsorbates' harmonic vibrations. r²SCAN+rVV10, optB88-vdW and RPBE are single points on those. optB88-vdW is close kin to rev-vdW-DF2, so their agreement shows little. RPBE has no dispersion, and can leave a molecule unbound on those structures, which acts as a false barrier to its landing, so its kinetics means little for bulky precursors.", "network": "The steps were listed by rule: the loss of each ligand, the scissions of small fragments, chosen transfers of H and of ligands, and the ways to volatile products. A step outside that list may be faster. A metal complex or silane that any of our cycles doses is taken only in the pose in which it lands, even where a step makes it on the face. Some have a form that is lower by 0.2 to about 2 eV, so such a step can be far too slow.", "rates": "Harmonic transition-state theory, on the adsorbates' own modes less a saddle's lowest, with those under 50 cm⁻¹ raised to that, and ideal gases with their full entropy. There's no tunnelling, and equivalent paths count once. Diffusion and a molecule's landing in its adsorbed state are assumed to have no barrier. An atom joins or leaves a solid, with no barrier, as a bare adatom. On a flat face a lone one usually lies well above the solid, so the last ligand may leave more easily at a real step or island. A metal atom can also do so with one of the face's O, as at a kink, and in a further run with one halogen. Either can give etching, which may or may not be real. Where DFT's layers of a compound film's own elements, or of Al or Zn, gather into islands, atoms also pass straight between those and the solids, which can speed etching as well as growth, though a step's values are a lone adatom's. Other atoms first have to leave theirs.", "simulation": "Our own mean-field rate equations, with 15 sites a nm² and nothing fitted to measurements, ran from the clean face for up to 100 cycles. Residues can go on building up for thousands, so even a growth that isn't marked as still changing may later fall, or stop. By-products never return, one with a metal, Si or B but no C or H leaves no faster than its vapour pressure in that functional allows (where it isn't also a reactant, and the calculated solids and 100 Pa of O2 can make it up; RPBE's is often many powers of ten above the others', and can give false etching), and the face keeps its structure. In a cycle, residues stay on top and block the face, and a solid that their chemical potentials favour is only noted. The precursor was also run by itself, on the steps that all its cycles on this face share, and once more with its metal's carbides, nitrides, oxides and phosphides free to grow and one atomic layer of the film within reach. Any carbon of its own can also become graphite, with no barrier, in a third such run, and in no other. In those three its own O, and its N except on a nitride, are crowded as its other fragments are. No other solid has a surface of its own, so the model can miss the growth of an oxide that ends a real window. The cycles ended sooner only where they repeated exactly, or were very slow to integrate. Any others are marked as still changing if their deposit varied by over 5% plus 0.005 atoms a nm² in the last 30, unless they swing. A swing's mean can depend on the time steps. The metal and each calculated compound of the film's two elements can grow, with no barrier to nucleation or to mixing, though a bare metal atom reaches a compound only through its pure solid, and one atomic layer of the earlier film can react in each cycle, or in the whole of a reactant's run by itself. Many windows rest on that depth. Si or B that nothing takes up stays adsorbed, so its dose limits itself by assumption. Bare foreign adatoms that are under 1e-20 a site name no solid, unless the face also holds islands of them, or bare carbon chains. A gas whose solids weren't calculated is assumed to have another halide's vapour pressure: TiI3 takes TiBr3's. In rev-vdW-DF2 at 300 °C, 37 pairs of one metal's like chlorides, bromides and iodides, of which at least one was under 100 Pa, differed by a mean 0.8 powers of ten (6% of the free energy of vaporisation), and Mo's and Rh's fluorides by up to 4.", "crowding": "A fragment's binding weakens as in DFT's layers of it, or of one with the same two or more atoms other than H, and steeply beyond the densest, which a small cell can make too sharp for a large ligand. Any other, and NH3, is raised by the layer's spreading pressure times its van der Waals footprint, and if it's volatile by at most its binding. Any attraction in DFT's layers is left out, unless single atoms gather into islands. A gas with a calculated vapour pressure counts as volatile above 1e-4 Pa, a sharp switch that can itself start or stop the growth. Only this cycle's own layers lend their curves, so another cycle on this face may crowd the same fragment differently. A molecule that may lie on top of the layer takes almost no room, so one that evaporates slowly can pile up past a layer. A metal complex's saddle is raised as its reactants are, and any other by the mean of its two sides. There are no hydrogen bonds between unlike species, so NH3 and H2O are hindered too much. In 5678 of our rev-vdW-DF2 calculations of a fragment or a saddle in a layer of another, made after this rule was chosen, the mean rise was 0.52 eV, and 0.80 eV by this rule, whose mean error was 0.50 eV (77% of the rises' mean size). 40% of those layers were of O, CO, Cl or F, and 75% on pure metals. A full layer can jam, since a step's products need their whole size in it, which can give a false lack of growth. Growth can be very sensitive to those sizes: making one residue 7% smaller cut one cycle's a hundredfold, and giving fragments that differ only in H their own sizes, in place of one, moved some onsets by over 200 K, in several functionals alike. The model also assumes that H crowds only H, that bare metal atoms crowd only each other, that a co-reactant's own O, N, halogen, Si, B, Al or Zn species crowd only each other (but for O beside a halide or oxide precursor), and that all the rest crowd each other. In DFT's layers those groups do crowd each other. The assumption stands in for a real layer's defects and for reactions on top of it, so the groups' amounts can add up to more than a real face holds. One further run has a single group."}, "checks_against_measurements": ["This model missed our pass mark against published processes (70% of each outcome right, and temperatures within 50 K, better than guessing their median and 75% in order). So did an earlier version, whose cases guided its changes. It ran at its own doses, on flat faces, and is fitted to no case, but wasn't built blind to any. Growth counted, self-limited or not, at any temperature that the paper tried, unless one foreign solid stayed favoured. The figures are rev-vdW-DF2's. Its new cases are too few for a pass. Of 6 processes that grew the metal, it grew it in 3, but all of those are just old cases with one more dose. In 6 that grew an oxide or a nitride, it grew no metal, but nothing else either. For 7 precursors, its temperatures of decomposition were a mean 219 K from the published ones (42% of the absolute temperature; +162 K with its sign), or 120 K (23%; +40 K) if their carbon can become graphite, against 85 K for guessing their median. Many of the published ones are only upper bounds, and one is disputed. On the old cases, which are no test of the changes, it grew the metal in 19 of the 24 that did (RPBE in 4, and rev-vdW-DF2 in 2 if every adsorbate crowds every other), and wrongly in 3 of the 11 that didn't. It was off by 78 K (16%; +58 K) in 18 lowest reported temperatures of growth, against 47 K for guessing, and by 267 K (50%; +255 K) in 8 of decomposition, or 126 K (24%; +37 K) with graphite, against 86 K. Temperatures outside 50 to 650 °C count as those ends, and without graphite 9 of the 15 precursors didn't decompose below 650 °C. Most of the processes that grew the metal burn the ligands of Ru, Rh or Ir, and none confirms the model's growth from a chloride, or of a silicide or an aluminide.", "Against the tabulated enthalpies of 26 whole reactions of 12 precursors (halides, carbonyls and RuO₄), for each molecule of precursor, the mean absolute error was 1.57 eV (47% of the mean size) in rev-vdW-DF2, 1.59 (47%) in r²SCAN+rVV10, 1.94 (57%) in optB88-vdW and 1.76 (52%) in RPBE. Every one was too far uphill in every method, so the methods' spread doesn't show this error. VASP repeated three of them in all but RPBE, and was a further 0.05 to 0.36 eV uphill (2% to 13% of the error). In rev-vdW-DF2, 93 differences between them of over 0.3 eV (5.1 on average) were 15% off, and 95% had the right sign. So rev-vdW-DF2 missed our pass mark (0.5 eV and 15%). For 3 that burn two precursors' ligands, the mean absolute error was 5.53 eV (8.9% of the mean size) in rev-vdW-DF2, 4.46 (7.1%) in r²SCAN+rVV10, 5.67 (9.1%) in optB88-vdW and 4.88 (7.8%) in RPBE. So rev-vdW-DF2 missed our pass mark (the same).", "Against 15 barriers of small molecules on Ru, Rh, Ir and NiAl, derived from measurements (three are those of functionals that match molecular beams, one of them RPBE), the mean absolute error was 0.41 eV (46% of the mean size) in rev-vdW-DF2, 0.50 (55%) in r²SCAN+rVV10, 0.35 (39%) in optB88-vdW and 0.16 (18%) in RPBE. On average rev-vdW-DF2 put the 7 from the gas 0.56 eV (77%) too low, the 5 splittings on the surface 0.29 eV (31%) too low and the 3 recombinations 0.28 eV (22%) too high. In rev-vdW-DF2, 29 differences between them of over 0.2 eV (0.87 on average) were 58% off, and 86% had the right sign. So rev-vdW-DF2 missed our pass mark (0.2 eV and 25%, with differences under 50% off and 85% right in sign). RPBE met it. Trends between faces are barely tested. No measured case had a halogen, a precursor or a large ligand, or was on Mo or a silicide.", "Against 9 binding energies of H, O and small molecules on Ru, Rh and Ir, derived from measurements, the mean absolute error was 0.33 eV (29% of the mean size) in rev-vdW-DF2, 0.49 (43%) in r²SCAN+rVV10, 0.33 (29%) in optB88-vdW and 0.29 (25%) in RPBE. In rev-vdW-DF2, all of them were too strong. RPBE's error is mostly that of NH₃ and two alkanes, which it binds too weakly or not at all. In rev-vdW-DF2, 7 differences between them of over 0.2 eV (0.61 on average) were 25% off, and 100% had the right sign. So rev-vdW-DF2 missed our pass mark (0.2 eV and 25%, with differences under 50% off and 85% right in sign). Trends between faces are barely tested. No measured case had a halogen, a precursor or a large ligand, or was on Mo or a compound."], "this_network": {"fragments": 25, "steps": {"with a saddle": 26, "with no saddle on their lowest proposed path": 3, "with an estimated top": 3, "dropped, since a fragment of theirs falls apart by itself": 1}, "layers": 6}, "how_steps_are_given": "Each functional's list is the reaction energy and the barrier (electronic, in eV), and log10 of the rate constant per second at 200, 300 and 400 °C. All are for the bare face, and count from reactants that lie apart, so crowding changes them. A rate is the constant times each reactant's coverage, and a landing's is for one site at its dose's pressure. The bonds and the prefactor are rev-vdW-DF2's, and the prefactor goes with the electronic barrier at 300 °C. The lists of fastest steps rank only scissions, chosen transfers and desorption, and not additions or most other reverse steps, which may be faster.", "cycle": {"simulation": "rev-vdW-DF2's at 400 °C", "outcome": "no growth of TiSi2", "route": "A closed route for one unit of film, which doesn't run at any useful rate. It's pieced together from the commonest steps in any of that simulation's cycles, with a preference for taking up a co-reactant and for ordinary by-products.", "net": {"reaction": "TiI4(g) + 4 SiH2I2(g) → TiSi2(s) + 2 SiI2(g) + 8 HI(g)", "electronic energy, and free energy at 200, 300 and 400 °C with each gas at 1 bar, in eV": {"rev-vdW-DF2": [7.57, 4.09, 3.46, 2.82], "r²SCAN+rVV10": [8.72, 5.24, 4.6, 3.96], "optB88-vdW": [8.27, 4.79, 4.15, 3.51], "RPBE": [7.65, 4.17, 3.54, 2.9]}, "agreement": "The functionals agree on the sign at 300 °C, where they differ by up to 1.14 eV, or 29% of its mean size.", "by_other_methods": {"about": "Enthalpy at 298 K, partly from measurement. The gases and the solid's free atoms are in each method, in Gaussians, with rev-vdW-DF2's vibrations. The atoms condense by their elements' measured enthalpies of sublimation (CRC Handbook, 2000), and a compound forms from its elements in rev-vdW-DF2. It has no spin–orbit coupling, whose lowering of a heavy atom would put deposition further downhill. No rate or simulation uses it. Against the tabulated enthalpies of 12 reductions of gaseous halides and oxides by H₂, the mean absolute error was 0.46 eV (20% of the mean size) in ωB97M-V, 0.55 (23%) in ωB97M(2) and 0.35 (15%) in CCSD(T). So ωB97M-V missed our pass mark (0.5 eV and 15%). On the 26 reactions by which the slabs' methods were checked, the mean absolute error was 0.72 eV (21% of the mean size) in ωB97M-V, 0.85 (25%) in ωB97M(2) and 0.32 (9.4%) in CCSD(T). On the 3 that burn ligands, the mean absolute error was 1.68 eV (2.7% of the mean size) in ωB97M-V, 1.68 (2.7%) in ωB97M(2) and 0.32 (2.1%) in CCSD(T) (on the 1 that gave a value). No scored case had Rh or Ir.", "enthalpy_at_25_°C_eV": {"CCSD(T)": 7.21, "ωB97M-V": 6.44, "ωB97M(2)": 7.62}}}, "doses": [{"dose": "TiI4", "sum": "TiI4(g) + 2 Si* → TiSi2(s) + 4 I*", "steps": [{"step": "TiI4(g) → TiI4*", "rev-vdW-DF2": [-1.5, 0.0, 3.5, 3.5, 3.5], "r²SCAN+rVV10": [-1.43, 0.0, 3.5, 3.5, 3.5], "optB88-vdW": [-1.44, 0.0, 3.5, 3.5, 3.5], "RPBE": [0.15, 0.15, -3.2, -2.7, -2.2]}, {"step": "TiI4* → TiI3* + I*", "rev-vdW-DF2": [-0.67, 0.03, 12.0, 12.0, 12.0], "r²SCAN+rVV10": [-0.77, 0.07, 11.6, 11.7, 11.8], "optB88-vdW": [-0.58, 0.02, 12.1, 12.1, 12.1], "RPBE": [-0.59, 0.08, 11.4, 11.6, 11.7], "bonds_at_the_saddle": "Ti–I 2.65 Å", "log10_prefactor": 12.3}, {"step": "TiI3* → TiI2* + I*", "rev-vdW-DF2": [0.09, 0.3, 9.0, 9.5, 9.9], "r²SCAN+rVV10": [0.16, 0.42, 7.6, 8.4, 9.0], "optB88-vdW": [0.04, 0.26, 9.4, 9.9, 10.2], "RPBE": [-0.16, 0.18, 10.2, 10.5, 10.8], "bonds_at_the_saddle": "Ti–I 3.91 Å", "log10_prefactor": 12.1}, {"step": "TiI2* → TiI* + I*", "rev-vdW-DF2": [0.15, 0.24, 9.6, 10.1, 10.4], "r²SCAN+rVV10": [0.15, 0.26, 9.4, 9.9, 10.2], "optB88-vdW": [0.14, 0.24, 9.7, 10.1, 10.4], "RPBE": [0.0, 0.18, 10.3, 10.6, 10.9], "bonds_at_the_saddle": "Ti–I 3.60 Å", "log10_prefactor": 12.2}, {"step": "TiI* → Ti* + I*", "rev-vdW-DF2": [0.85, 0.85, 3.1, 4.7, 5.8], "r²SCAN+rVV10": [0.83, 0.83, 3.3, 4.9, 6.0], "optB88-vdW": [0.9, 0.9, 2.9, 4.5, 5.7], "RPBE": [0.96, 0.96, 2.8, 4.7, 5.9], "bonds_at_the_saddle": "Ti–I 4.12 Å", "log10_prefactor": 12.2}, {"step": "Ti* → Ti(s)", "reaction_energy_eV": {"rev-vdW-DF2": 0.23, "r²SCAN+rVV10": 0.38, "optB88-vdW": 0.22, "RPBE": 0.28}}, {"step": "1/2 Ti(s) + Si* → 1/2 TiSi2(s)", "times": "2", "reaction_energy_eV": {"rev-vdW-DF2": -1.08, "r²SCAN+rVV10": -1.14, "optB88-vdW": -1.0, "RPBE": -1.03}}]}, {"dose": "SiH2I2", "sum": "4 SiH2I2(g) + 4 I* → 2 SiI2(g) + 8 HI(g) + 2 Si*", "steps": [{"step": "SiH2I2(g) → SiH2I2*", "times": "4", "rev-vdW-DF2": [-0.52, 0.0, 4.7, 4.6, 4.6], "r²SCAN+rVV10": [-0.5, 0.0, 4.7, 4.6, 4.5], "optB88-vdW": [-0.58, 0.0, 4.7, 4.6, 4.6], "RPBE": [0.34, 0.34, -3.3, -2.4, -1.8]}, {"step": "SiH2I2* → SiHI2* + H*", "times": "4", "note": "Its lowest proposed path had no saddle. Any further barrier is the height of a pose on that path over the lowest one.", "rev-vdW-DF2": [-0.89, 0.0, 13.0, 13.1, 13.1], "r²SCAN+rVV10": [-0.86, 0.0, 13.0, 13.1, 13.1], "optB88-vdW": [-0.79, 0.0, 12.9, 12.7, 12.6], "RPBE": [-0.71, 0.0, 12.4, 12.3, 12.3], "log10_prefactor": 13.1}, {"step": "SiHI2* → SiHI* + I*", "times": "4", "rev-vdW-DF2": [-0.24, 0.08, 11.5, 11.7, 11.8], "r²SCAN+rVV10": [-0.3, 0.06, 11.7, 11.8, 11.9], "optB88-vdW": [-0.21, 0.07, 11.6, 11.8, 11.9], "RPBE": [-0.28, 0.04, 12.0, 12.0, 12.1], "bonds_at_the_saddle": "I–Si 3.30 Å", "log10_prefactor": 12.4}, {"step": "SiHI* → SiH* + I*", "times": "4", "rev-vdW-DF2": [-0.12, 0.41, 8.6, 9.3, 9.8], "r²SCAN+rVV10": [-0.03, 0.5, 7.6, 8.5, 9.1], "optB88-vdW": [-0.02, 0.41, 8.6, 9.3, 9.9], "RPBE": [0.08, 0.45, 8.1, 8.9, 9.5], "bonds_at_the_saddle": "Si–I 3.38 Å", "log10_prefactor": 12.9}, {"step": "SiH* → Si* + H*", "times": "4", "rev-vdW-DF2": [-0.05, 0.4, 9.6, 10.3, 10.7], "r²SCAN+rVV10": [-0.13, 0.41, 9.5, 10.1, 10.6], "optB88-vdW": [-0.1, 0.38, 9.8, 10.4, 10.8], "RPBE": [-0.07, 0.37, 9.9, 10.5, 10.9], "bonds_at_the_saddle": "Si–H 2.11 Å", "log10_prefactor": 13.7}, {"step": "Si* + I* → SiI*", "times": "2", "rev-vdW-DF2": [0.17, 6.4, 7.4, 8.1], "r²SCAN+rVV10": [0.22, 0.59, 6.0, 7.1, 7.9], "optB88-vdW": [0.22, 0.59, 6.0, 7.1, 7.9], "RPBE": [0.16, 6.3, 7.3, 8.1], "bonds_at_the_saddle": "Si–I 2.59 Å", "log10_prefactor": 12.3}, {"step": "SiI* + I* → SiI2*", "times": "2", "rev-vdW-DF2": [0.15, 0.57, 6.7, 7.8, 8.5], "r²SCAN+rVV10": [0.12, 0.58, 6.6, 7.7, 8.4], "optB88-vdW": [0.05, 0.45, 8.0, 8.8, 9.4], "RPBE": [0.08, 0.43, 8.2, 9.0, 9.6], "bonds_at_the_saddle": "Si–I 3.45 Å", "log10_prefactor": 12.8}, {"step": "SiI2* → SiI2(g)", "times": "2", "rev-vdW-DF2": [2.22, 2.22, -5.4, -1.5, 1.2], "r²SCAN+rVV10": [2.44, 2.44, -7.7, -3.4, -0.4], "optB88-vdW": [2.17, 2.17, -4.9, -1.1, 1.6], "RPBE": [1.35, 1.35, 3.9, 6.2, 7.8], "log10_prefactor": 18.0}, {"step": "H* + I* → HI*", "times": "8", "rev-vdW-DF2": [1.28, 1.31, -0.8, 1.6, 3.3], "r²SCAN+rVV10": [1.35, 1.39, -1.6, 0.9, 2.7], "optB88-vdW": [1.29, 1.29, -0.6, 1.8, 3.4], "RPBE": [1.25, 1.25, 0.5, 2.9, 4.6], "bonds_at_the_saddle": "I–H 1.71 Å", "log10_prefactor": 13.1}, {"step": "HI* → HI(g)", "times": "8", "rev-vdW-DF2": [0.31, 0.31, 11.9, 12.3, 12.6], "r²SCAN+rVV10": [0.32, 0.32, 11.8, 12.3, 12.6], "optB88-vdW": [0.32, 0.32, 11.8, 12.3, 12.6], "RPBE": [-0.19, 0.0, 13.0, 13.1, 13.1], "log10_prefactor": 15.1}]}]}, "competing_reactions": {"fastest_steps_of_each_reactant_and_ligand": {"TiI4*": [{"step": "TiI4* → TiI3* + I*", "values": "as above"}, {"step": "TiI4* + Si* → TiI3* + SiI*", "rev-vdW-DF2": [-0.5, 0.11, 11.2, 11.4, 11.5], "r²SCAN+rVV10": [-0.54, 0.19, 10.4, 10.7, 10.9], "optB88-vdW": [0.24, 9.8, 10.2, 10.5], "RPBE": [-0.43, 0.35, 8.6, 9.2, 9.7], "bonds_at_the_saddle": "Ti–I 3.43 Å, I–Si 3.15 Å", "log10_prefactor": 12.3}, {"step": "TiI4* + SiI3* → TiI3* + SiI4*", "rev-vdW-DF2": [0.63, 0.8, 4.0, 5.5, 6.6], "r²SCAN+rVV10": [0.48, 0.75, 4.5, 5.9, 6.9], "optB88-vdW": [0.65, 0.72, 4.9, 6.2, 7.2], "RPBE": [0.42, 0.88, 3.2, 4.8, 6.0], "bonds_at_the_saddle": "Ti–I 3.73 Å, I–Si 3.07 Å", "log10_prefactor": 12.5}, {"step": "TiI4* → TiI4(g)", "rev-vdW-DF2": [1.5, 1.5, 2.2, 4.8, 6.5], "r²SCAN+rVV10": [1.43, 1.43, 2.9, 5.3, 7.0], "optB88-vdW": [1.44, 1.44, 2.8, 5.3, 7.0], "RPBE": [-0.15, 0.0, 13.0, 13.1, 13.1], "log10_prefactor": 17.9}], "SiH2I2*": [{"step": "SiH2I2* → SiHI2* + H*", "values": "as above"}, {"step": "SiH2I2* → SiH2I2(g)", "rev-vdW-DF2": [0.52, 0.52, 11.8, 12.6, 13.1], "r²SCAN+rVV10": [0.5, 0.5, 12.0, 12.7, 13.1], "optB88-vdW": [0.58, 0.58, 11.2, 12.0, 12.6], "RPBE": [-0.34, 0.0, 13.0, 13.1, 13.1], "log10_prefactor": 17.1}, {"step": "SiH2I2* → SiH2I* + I*", "rev-vdW-DF2": [-0.97, 9.0, 9.6, 10.1], "r²SCAN+rVV10": [-0.92, 0.41, 8.4, 9.1, 9.7], "optB88-vdW": [-0.87, 0.41, 8.4, 9.2, 9.7], "RPBE": [-0.84, 0.25, 10.2, 10.6, 10.9], "bonds_at_the_saddle": "Si–I 2.80 Å", "log10_prefactor": 12.8}]}, "the_precursor_alone": {"about": "One dose and purge of the precursor on the clean face at 400 °C, in rev-vdW-DF2's simulation.", "gases_given_off_less_taken_up_per_nm2": {"TiI4(g)": -0.76, "TiI3(g)": 0.62, "I2(g)": 0.0097, "SiI2(g)": 0.0063}, "left_on_each_nm2": {"Si*": 4.9, "I*": 1.0}, "one_of_its_routes": "TiI4(g) → TiI3(g) + I*", "steps": [{"step": "TiI4(g) → TiI4*", "values": "as above"}, {"step": "TiI4* → TiI3* + I*", "values": "as above"}, {"step": "TiI3* → TiI3(g)", "rev-vdW-DF2": [2.93, 2.93, -12.6, -7.4, -3.7], "r²SCAN+rVV10": [2.78, 2.78, -11.1, -6.2, -2.7], "optB88-vdW": [2.77, 2.77, -11.0, -6.0, -2.6], "RPBE": [1.29, 1.29, 4.8, 7.0, 8.5], "log10_prefactor": 18.3}]}, "by_thermodynamics": {"about": "Each reactant's most favourable overall reaction by itself or with the film, whatever its rate, among the calculated solids and this network's gases, by rev-vdW-DF2's free energy at 300 °C.", "TiI4": "none", "SiH2I2": {"reaction": "1/2 TiSi2(s) + SiH2I2(g) → 2 Si(s) + 1/2 TiI4(g) + H2(g)", "electronic energy, and free energy at 200, 300 and 400 °C with each gas at 1 bar, in eV": {"rev-vdW-DF2": [-0.34, -0.53, -0.57, -0.6], "r²SCAN+rVV10": [-0.32, -0.51, -0.55, -0.59], "optB88-vdW": [-0.55, -0.74, -0.78, -0.82], "RPBE": [-0.18, -0.37, -0.41, -0.44]}, "agreement": "The functionals agree on the sign at 300 °C, where they differ by up to 0.37 eV, or 64% of its mean size."}}, "decomposition_in_the_gas": {"method": "Single points in Gaussian bases in our DFT code, on PBE0-D3(BJ) structures, for the single steps that a search with the learned potential OrbMol-v2 found likeliest. Saddles have transition-state theory's rates, and bonds that break without one a ceiling, from rejoining at every collision. The rates are for 10 Pa of the vapour in 100 Pa of N2, and are forward ones alone, so less is lost where the products rejoin. Surfaces, chains and routes of several steps aren't counted, and can be far faster. Against 5 measured rates of silanes' and aluminium alkyls' eliminations at high pressure, the rates were off by a mean factor of 18.1 in ωB97M-V, 19.8 in PBE0-D3(BJ) and 86.0 in r²SCAN-D4. As free-energy barriers, in ωB97M-V, 8 differences between them of over 0.2 eV (0.68 on average) were 29% off, and 100% had the right sign. So ωB97M-V missed our pass mark (tenfold, with differences under 50% off and 85% right in sign). No transition metal's rate was checked, nor the slowing at low pressure. These rates aren't in the simulation.", "TiI4": {"fastest_at_400_°C": "TiI4 → TiI3 + I", "doubts": ["Some of these results are doubtful; see the notes after them."], "log10 of a ceiling on the calculated channels' forward rate per second at 200, 300 and 400 °C": {"ωB97M-V": [-5.8, -2.7, -0.6], "PBE0-D3(BJ)": [-9.5, -5.7, -3.1], "r²SCAN-D4": [-12.3, -7.9, -4.9], "ωB97M(2)": [-12.8, -8.3, -5.2], "CCSD(T)": [-11.4, -7.2, -4.3]}, "notes_on_the_results": {"doubts": ["ωB97M-V's energy of TiI4 → TiI3 + I is 59 kJ/mol below CCSD(T)'s 280 (both electronic), so the main value is unsure."]}}, "SiH2I2": {"fastest_at_400_°C": "SiH2I2 → SiHI + HI", "log10 of the calculated channels' forward rate per second at 200, 300 and 400 °C": {"ωB97M-V": [-13.2, -8.7, -5.7], "PBE0-D3(BJ)": [-14.2, -9.5, -6.2], "r²SCAN-D4": [-14.1, -9.3, -6.1], "ωB97M(2)": [-13.8, -9.3, -6.1], "CCSD(T)": [-13.5, -9.0, -5.8]}}}}, "simulated_growth": {"about": "Simulated every 25 °C. Growth is the metal's atoms a nm² in the last cycle, and counts from 0.15. It's unlimited, as in chemical vapour deposition, if it's over 30 or if a dose of the precursor by itself still deposits over a quarter as much after 200 to 1,900 s of it, on the shared steps, which lack any traps or routes that this cycle's add. That deposit may then still be changing, by tenfold or more. What one reactant deposits otherwise is named at about that share, and etching is a net loss of the metal. Such rates assume an endless supply of gas. Self-limited growth needn't be saturated, since the cycle may clear the residues that stop a reactant by itself. A window is where growth is self-limited, the metal's share of the deposit is within 9 at.% of the film's, the precursor doesn't go on depositing with its residues, and no foreign solid is named. One is named only if it's favoured at the end of every dose (in unlimited growth, of the precursor's), among the elements and the incomplete set of compounds, nearly all binary, that were calculated. The face also has to hold over one atom a nm² of each of its foreign elements, even if only in whole ligands, so a solid may be favoured within a window too. Of several, the one that gains most for each of its atoms is named, though another may be more stable. All four functionals put every checked deposition from a halide, a carbonyl or RuO4 too far uphill, by about half of its enthalpy's mean size, so a lack of growth, or etching, may be false even where they agree.", "doubt": "Near or below the simulated amounts of I* and Si*, DFT's layers rebuild the face or react, so their saturation is unsure, and a real face may go on reacting.", "rev-vdW-DF2": {"outcomes": {"50 to 425 °C": "no growth of TiSi2", "450 to 525 °C": "etching", "550 to 650 °C": "etching; a dose converts or removes nearly all of the main solid within reach, so the amounts may depend on that assumed depth"}, "°C": [100, 150, 200, 250, 300, 350, 400], "Ti in a cycle": [0, 0, 0, 0.011, 0.0073, 0, -0.033], "Si in a cycle": [0, 0, 0, 0.022, 0.015, 0, -0.066], "Ti from the precursor alone": [0, 0.019, 0, 0, 0, -0.021, "etches all within reach"], "at_400_°C_where_the_cycles_give_no_growth": {"left_on_each_nm2": {"Si*": 8.9, "I*": 2.6}}}, "r²SCAN+rVV10": {"outcomes": {"50 to 375 °C": "no growth of TiSi2", "400 to 500 °C": "etching", "525 to 650 °C": "etching; a dose converts or removes nearly all of the main solid within reach, so the amounts may depend on that assumed depth"}, "°C": [100, 150, 200, 250, 300, 350, 400], "Ti in a cycle": [0, 0, 0, 0, 0, -0.037, -0.24], "Si in a cycle": [0, 0, 0, 0, 0, -0.074, -0.48], "Ti from the precursor alone": [0, 0, 0.026, -0.0088, "etches all within reach", "etches all within reach", "etches all within reach"], "at_375_°C_where_the_cycles_give_no_growth": {"left_on_each_nm2": {"Si*": 8.9, "I*": 4.4}}}, "optB88-vdW": {"outcomes": {"50 to 400 °C": "no growth of TiSi2", "450 to 650 °C": "etching; a dose converts or removes nearly all of the main solid within reach, so the amounts may depend on that assumed depth"}, "°C": [100, 150, 200, 250, 300, 350, 400], "Ti in a cycle": [0, 0, 0, 0, 0, -0.013, -0.077], "Si in a cycle": [0, 0, 0, 0.0078, 0, -0.026, -0.15], "Ti from the precursor alone": [0, 0.018, 0, 0, -0.0074, "etches all within reach", "etches all within reach"], "at_400_°C_where_the_cycles_give_no_growth": {"left_on_each_nm2": {"Si*": 8.8, "I*": 2.3}}}, "RPBE": {"outcomes": {"50 to 650 °C": "no growth of TiSi2"}, "°C": [100, 150, 200, 250, 300, 350, 400], "Ti in a cycle": [0, 0, 0, 0, 0, -0.0058, -0.0053], "Si in a cycle": [0, 0, 0, -0.0073, 0.0055, 0.0076, 0.01], "Ti from the precursor alone": [0, 0, 0, 0, 0, 0, 0], "still_changing_in_the_last_cycle": "525 to 550 °C", "at_400_°C_where_the_cycles_give_no_growth": {"left_on_each_nm2": {"Si*": 8.8}, "most_limiting_step": "None was found within a few cycles, but making I* → I(g) ten times faster both ways helps later. Over the last 20 of 200 more cycles the mean growth is 0.0037 with that haste, and -0.0019 without. No other step was followed so long."}}, "rev-vdW-DF2, if every adsorbate crowds every other": {"50 to 450 °C": "no growth of TiSi2", "475 °C": "etching", "500 to 650 °C": "no growth of TiSi2"}, "rev-vdW-DF2, if a metal atom can join or leave the film with one halogen, as at a kink": {"50 to 425 °C": "no growth of TiSi2", "450 to 525 °C": "etching", "550 to 650 °C": "etching; a dose converts or removes nearly all of the main solid within reach, so the amounts may depend on that assumed depth"}}, "one_simulated_cycle": {"about": "Cycle 23 of rev-vdW-DF2's simulation at 400 °C, on each nm². Only the largest amounts are given.", "doses": [{"dose": "TiI4", "gases_given_off_less_taken_up": {"TiI4(g)": -0.33, "SiI2(g)": 0.11, "I2(g)": 0.029, "I(g)": 0.0085}, "left_after_its_purge": {"Si*": 8.8, "I*": 2.5}, "change_in_solids": {"TiSi2(s)": -0.062}}, {"dose": "SiH2I2", "gases_given_off_less_taken_up": {"SiH2I2(g)": -0.76, "H2(g)": 0.75, "SiI2(g)": 0.71, "HI(g)": 0.025}, "left_after_its_purge": {"Si*": 8.9, "I*": 2.6}, "change_in_solids": {"TiSi2(s)": 0.029}}]}, "simulated_window_up_to_400_°C": {"rev-vdW-DF2": "none", "r²SCAN+rVV10": "none", "optB88-vdW": "none", "RPBE": "none", "agreement": "No functional has one.", "rev-vdW-DF2, if every adsorbate crowds every other": "none", "rev-vdW-DF2, if a metal atom can join or leave the film with one halogen, as at a kink": "none"}}